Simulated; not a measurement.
{"formula": "MgPt3Si2", "space_group": "C2/m", "property": "electric field gradients and quadrupole couplings", "method": {"name": "r²SCAN", "program": "dft", "known_error": "These runs use's own PAW data, which differ from the ground state's."}, "notes": ["The gradients are for atoms at rest. Vzz is the tensor's principal value of largest size. A coupling is the size of eQVzz/h, for the isotope's tabulated quadrupole moment Q (Stone, IAEA, INDC(NDS)-0833, 2021). A site's number counts its element's sites in the structure's order.", "Spin–orbit coupling is left out, which can move the gradients at and beside Pt. In our tests it moved some heavy elements' by next to nothing, and Bi's in Bi₂Se₃ by over half."], "caution": "Some of these results are doubtful; see the notes after them.", "structure": {"cell": {"a": 16.034, "b": 3.91, "c": 9.532, "beta": 105.08}, "sites": [["Mg", "2a", 0, 0, 0], ["Mg", "4i", 0.1623, 0, 0.718], ["Pt", "2d", 0, 0.5, 0.5], ["Pt", "4i", 0.026, 0, 0.3096], ["Pt", "4i", 0.2191, 0, 0.3929], ["Pt", "4i", 0.319, 0, 0.0553], ["Pt", "4i", 0.3903, 0, 0.8184], ["Si", "4i", 0.19, 0, 0.1287], ["Si", "4i", 0.3625, 0, 0.5511], ["Si", "4i", 0.454, 0, 0.216]], "relaxed_in": "r²SCAN", "starting_structure": "a calculated one from the Alexandria database"}, "values": {"sites": {"Mg1": {"Vzz_1e21_V_per_m2": -1.95, "asymmetry": 0.92, "isotope": "25Mg", "quadrupole_coupling_size_MHz": 9.38, "highest_NQR_line_MHz": 2.52}, "Mg2": {"Vzz_1e21_V_per_m2": 0.67, "asymmetry": 0.23, "isotope": "25Mg", "quadrupole_coupling_size_MHz": 3.21, "highest_NQR_line_MHz": 0.953}, "Pt1": {"Vzz_1e21_V_per_m2": -8.53, "asymmetry": 0.11, "Vzz_axis": "towards a neighbouring Si"}, "Pt2": {"Vzz_1e21_V_per_m2": -2.88, "asymmetry": 0.28, "Vzz_axis": "along b"}, "Pt3": {"Vzz_1e21_V_per_m2": 9.39, "asymmetry": 0.81, "Vzz_axis": "at 85° to its shortest bond (to Si)"}, "Pt4": {"Vzz_1e21_V_per_m2": 13.7, "asymmetry": 0.32, "Vzz_axis": "along b"}, "Pt5": {"Vzz_1e21_V_per_m2": -14.0, "asymmetry": 0.5, "Vzz_axis": "at 56° to its shortest bond (to Si)"}, "Si1": {"Vzz_1e21_V_per_m2": -2.68, "asymmetry": 1.0}, "Si2": {"Vzz_1e21_V_per_m2": -2.38, "asymmetry": 0.55}, "Si3": {"Vzz_1e21_V_per_m2": 6.01, "asymmetry": 0.21}}}, "ground_state": {"method": "r²SCAN", "program": "dft", "energy_above_hull_meV_per_atom": 74, "magnetic_order": "none"}, "notes_on_the_results": {"notes": ["At Pt1, a coarser mesh of k-points changes the gradient by 9%.", "By Löwdin's projections in the DFT code, Pt3's d orbitals hold 9.08 electrons, and dxy + dx²−y² − (dxz + dyz)/2 − dz² is −0.06, with z along the axis of Vzz; Pt4's d orbitals hold 9.07 electrons, and dxy + dx²−y² − (dxz + dyz)/2 − dz² is −0.16, with z along the axis of Vzz; Pt5's d orbitals hold 9.06 electrons, and dxy + dx²−y² − (dxz + dyz)/2 − dz² is +0.10, with z along the axis of Vzz. These counts move charge from anions to cations, so they compare only between sites with like neighbours, and to about 0.03 electron. A positive imbalance makes Vzz more positive, but uneven p orbitals, which aren't counted, often outweigh it.", "The gradient at Pt1, Pt2, Pt3, Pt4 and Pt5 is what is left of large parts that cancel.", "At Mg1, Mg2, Si1, Si2 and Si3, a coarser mesh of k-points may change the gradient by up to a quarter, or by 0.04 × 10²¹ V/m² where it is small.", "We haven't compared a gradient at Pt1, Pt2, Pt3, Pt4 and Pt5 with measurement, so the known error doesn't cover it.", "Where the asymmetry is near 1, Vzz's sign and axis say little."]}, "run_times": {"this_property": ["r²SCAN single point with electric field gradients (18 atoms, 768 k-points): 80 s on 16 vCPUs (Intel Xeon).", "r²SCAN single point with electric field gradients on a coarser k-mesh as a check (18 atoms, 360 k-points): 2.6 min on 4 vCPUs (Intel Xeon).", "r²SCAN single point (18 atoms, 360 k-points): 51 s on 16 vCPUs (Intel Xeon).", "Together these used 45 vCPU-minutes."]}}